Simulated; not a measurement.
{"formula": "C8H10ClN3O", "space_group": "P-1", "property": "effective masses", "method": {"name": "r²SCAN+rVV10 without spin–orbit coupling or phonons, as the bare bands' conductivity masses, averaged over each edge's carriers at 300 K", "program": "The DFT code and BoltzTraP2 26.3.1"}, "notes": ["A carrier's mass is the harmonic mean over directions.", "The distance to the next band is the least at one k-point, among the states within 0.1 eV of the edge.", "Values are capped at 50 mₑ. A heavier mass is only rough, and the interpolation's noise can make it far too light.", "Coordinates of k are in the reciprocal axes of the conventional cell.", "The remaining notes are on the crystal's structure and ground state.", "In a crystal of molecules, the gap in r²SCAN+rVV10 was typically 35 to 45% narrower than by G₀W₀ in our tests."], "caution": "The crystal's structure or ground state is in some doubt; see the notes after the results.", "values": {"electron_mass_mₑ": 6.0, "electron_masses_by_direction_mₑ": {"at 6° from a": 2.5, "at 19° from [011]": 13, "at 12° from [01−1]": 48}, "electron_density_of_states_mass_mₑ": 6.2, "effective_density_of_conduction_states_at_300_K_per_cm3": 3.9e+20, "conduction_bottom_at": "Γ", "distance_to_the_next_conduction_band_eV": 0.2, "hole_mass_mₑ": 14, "hole_masses_by_direction_mₑ": {"at 16° from [1−10]": 6.7, "at 24° from a": 16, "normal to the ab plane": "over 50"}, "hole_density_of_states_mass_mₑ": 12, "effective_density_of_valence_states_at_300_K_per_cm3": 1.1e+21, "valence_top_at": "near k = (0.26, −0.34, 0.02)", "distance_to_the_next_valence_band_eV": 0.22}, "structure": {"cell": {"a": 7.018, "b": 8.367, "c": 8.596, "alpha": 114.5, "beta": 99.88, "gamma": 90.13}, "sites": [["C", "2i", 0.0016, 0.3319, 0.0912], ["C", "2i", 0.0212, 0.4873, 0.2425], ["C", "2i", 0.1197, 0.4783, 0.6558], ["C", "2i", 0.1244, 0.1334, 0.8154], ["C", "2i", 0.1369, 0.2855, 0.9728], ["C", "2i", 0.2784, 0.6004, 0.7017], ["C", "2i", 0.2844, 0.1549, 0.7517], ["C", "2i", 0.2926, 0.7526, 0.8515], ["H", "2i", 0.0137, 0.0249, 0.7546], ["H", "2i", 0.1082, 0.3556, 0.5399], ["H", "2i", 0.1456, 0.5805, 0.2773], ["H", "2i", 0.1803, 0.8962, 0.0647], ["H", "2i", 0.3367, 0.8958, 0.3611], ["H", "2i", 0.3339, 0.0733, 0.6346], ["H", "2i", 0.3908, 0.5783, 0.6251], ["H", "2i", 0.4115, 0.8533, 0.8972], ["H", "2i", 0.4485, 0.8151, 0.4814], ["H", "2i", 0.5046, 0.3658, 0.8565], ["O", "2i", 0.3497, 0.7873, 0.3771], ["N", "2i", 0.1558, 0.7817, 0.9501], ["N", "2i", 0.2953, 0.3931, 0.0033], ["N", "2i", 0.3811, 0.3096, 0.8673], ["Cl", "2i", 0.3159, 0.1232, 0.2916]], "relaxed_in": "r²SCAN+rVV10", "starting_structure": "a measured one from the Crystallography Open Database"}, "ground_state": {"method": "r²SCAN+rVV10", "program": "dft", "energy_above_hull_meV_per_atom": 214, "magnetic_order": "none"}, "notes_on_the_results": {"notes": ["Holes, whose edge lies at a point near k = (0.26, −0.34, 0.02): 6.65 mₑ at 16° from [1−10], 15.9 at 24° from a and 190 normal to the ab plane, with a harmonic mean of 13.7. Their density-of-states mass, with all bands and valleys, is 12.5 mₑ. At the edge's own wavevector, the next band lies 0.43 eV lower. Among the states within 0.1 eV of the edge, that vertical distance falls to about 0.22 eV.", "The remaining notes are on the crystal's structure and ground state.", "The crystal's relaxation moved far from the starting structure."], "on_the_method": {"known_error": "We have no test on crystals of molecules or on bands as narrow as its electrons' and holes', whose masses depend strongly on the functional, and whose real carriers often hop as small polarons."}}, "run_times": {"this_property": ["r²SCAN+rVV10 single point with band energies, 5 runs (46 atoms, 36 k-points): from 9 s (bands at 1 k-point) to 32 s (bands at 320 k-points) on 16 vCPUs (AMD EPYC), summing to 1.8 min.", "BoltzTraP2, band interpolation and Boltzmann transport (46 atoms, 5 bands, 312 irreducible k-points): 4 s on 4 vCPUs (AMD EPYC).", "Together these used 29 vCPU-minutes."]}}